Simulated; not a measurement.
{"formula": "RbV(HPO3)2", "space_group": "Cmc2_1", "property": "relaxed structure and formation energy", "method": {"name": "r²SCAN+U (U = 1 eV on V)", "program": "dft", "known_error": "On oxides and halides with a U in our tests, it missed measured formation enthalpies by 0.03 eV per atom and volumes by 1% on average. Its competing phases and elements may have used any of our builds. Put on one zero, their energies agreed within 0.13 meV per atom in nine of ten, but about one magnetic run in fifty ended in another state."}, "notes": ["A learned potential took the relaxation's first steps, and DFT finished it. No distortion of lower symmetry was looked for, except any that an order of spins or orbitals brings, so the crystal may be unstable against one.", "The hull is built from a list of measured and predicted phases of these elements, in the same method. Most of those were relaxed by a learned potential and then loosely by DFT, which in a few left the potential's cell as it was.", "The energies of the metals with a U, and of O₂, F₂ and Cl₂, each have a shift that is fitted to measured formation enthalpies.", "A label such as H1 counts that element's sites, in the structure's order.", "The formation energy is relative to bcc Rb, V's fitted energy, H₂ molecules, black P (measured enthalpies usually start from red P or else from white P, which lies higher) and O₂'s fitted energy.", "Our list of phases has no other structure of this formula, so none was compared.", "In our tests on oxides, the gap in r²SCAN with a U missed measured ones by 0.5 eV on average, and was about as often too wide as too narrow.", "r²SCAN+U can choose the wrong magnetic order, or give one to a crystal that really has none.", "With a U, an order of the d orbitals can distort a crystal far more than it really does."], "caution": "Some of these results are doubtful; see the notes after them.", "values": {"formation_energy_eV_per_atom": -2.1, "energy_above_hull_meV_per_atom": 0, "band_gap_eV": 1.28, "gap_is_direct": true, "least_direct_gap_eV": 1.28, "density_g_per_cm3": 3.11, "volume_Å3_per_atom": 13.18, "magnetic_order": "ferromagnetic", "kind_of_order_is_decided_in_this_method": false, "net_moment_μB_per_formula_unit": 2.0, "dimensions_of_bonding": 3, "is_polar": true, "nearest_neighbours_Å": {"H–P": 1.39, "P–O": 1.52, "V–O": 2.0, "Rb–O": 3.02}, "neighbours": {"Rb": "9 O at 3.02 to 3.06 Å and 3 H at 3.19 Å", "V": "6 O (4 at 2.00, 1 at 2.04 and 1 at 2.05 Å) [VO₆ octahedron]", "H1": "1 P at 1.40 Å and 3 Rb at 3.19 Å", "H2": "1 P at 1.39 Å", "P1 and P2": "1 H at 1.39 to 1.40 Å and 3 O at 1.52 to 1.54 Å", "O1 and O4": "1 P at 1.52 Å, 1 V at 2.00 to 2.04 Å (P–O–V 159°) and 1 Rb at 3.03 Å", "O2 and O3": "1 P at 1.53 to 1.54 Å, 1 V at 2.00 to 2.05 Å (P–O–V 126°) and 2 Rb at 3.02 to 3.06 Å"}, "shortest_distances_of_other_pairs_Å": {"Rb–V": 3.74}, "lowest_mixture_of_other_formulas": [{"formula": "RbVP2O7", "space_group": "P2_1/c", "share_of_atoms": 0.458, "formation_energy_eV_per_atom": -2.606, "structure_is_from": "the Materials Project"}, {"formula": "RbV3(PO4)3", "space_group": "Imma", "share_of_atoms": 0.264, "formation_energy_eV_per_atom": -2.573, "structure_is_by_analogy": true}, {"formula": "PH3", "space_group": "Pnma", "share_of_atoms": 0.111, "formation_energy_eV_per_atom": -0.032, "structure_is_from": "our own calculations"}, {"formula": "Rb2HPO3", "space_group": "Pnma", "share_of_atoms": 0.097, "formation_energy_eV_per_atom": -2.089, "structure_is_by_analogy": true}, {"formula": "H2", "share_of_atoms": 0.069}], "energy_above_that_mixture_meV_per_atom": -20}, "structure": {"cell": {"a": 5.333, "b": 9.34, "c": 12.702}, "sites": [["Rb", "4a", 0, 0.1642, 0], ["V", "4a", 0, 0.1682, 0.2944], ["H", "4a", 0, 0.1671, 0.5598], ["H", "4a", 0, 0.498, 0.7391], ["P", "4a", 0, 0.1661, 0.6702], ["P", "4a", 0, 0.4977, 0.8486], ["O", "4a", 0, 0.0095, 0.7011], ["O", "4a", 0, 0.3476, 0.3879], ["O", "8b", 0.2354, 0.4177, 0.8868], ["O", "8b", 0.2377, 0.2461, 0.7015]], "relaxed_in": "r²SCAN+U (U = 1 eV on V)", "before_relaxation": {"source": "a calculated one from the Materials Cloud three-dimensional crystals database, as copied in the data set Massive Atomic Diversity", "space_group": "P6_3mc", "cell": {"a": 5.352, "c": 12.456}, "sites": [["Rb", "2b", "1/3", "2/3", 0], ["V", "2b", "1/3", "2/3", 0.2963], ["H", "2a", 0, 0, 0.2358], ["H", "2b", "1/3", "2/3", 0.5572], ["P", "2a", 0, 0, 0.3488], ["P", "2b", "1/3", "2/3", 0.671], ["O", "6c", 0.1579, 0.8421, 0.3894], ["O", "6c", 0.4931, 0.5069, 0.703]]}}, "notes_on_the_results": {"notes": ["Another state ties with parallel spins, which are shown by convention.", "The lowest orders that were compared lie within 1 meV per magnetic atom of each other, so in this method the crystal would order only below about 10 K, if at all, unless other pairs of spins couple more strongly.", "The crystal's relaxation began in space group P6_3mc with 24 atoms in the primitive cell, and didn't keep that symmetry.", "Through its 6 O, V shares corners with 6 P. Through its 1 H and 3 O, each P shares corners with 3 V. That count leaves out Rb.", "The magnetic order is undecided, since the lowest states are too close to rank with confidence.", "The gap depends on the order: in r²SCAN+U and on the same k-points, another state, with opposed spins and no net moment, has a gap that is 0.32 eV wider.", "Occupations of the d shells' natural orbitals, out of 1 for each spin, with U = 1 eV on V: V, majority 0.99 × 2, 0.23, 0.20, 0.13 and minority 0.20, 0.18, 0.09, 0.07, 0.06.", "The electrons with a U may settle in several states, and this is the lowest that a search found in this cell. The orbitals with a U have less symmetry than the starting structure, and the atoms were free to follow.", "The band gap is direct, at the zone-boundary point k = (0, 1, 0). Both edges of the gap belong to the majority spin. The conduction bands are as low at Γ, to within 0.01 eV. Here k is in the reciprocal axes of the conventional cell."]}, "run_times": {"relaxation_and_ground_state": ["The learned potential PET-OMat, first guess at the structure, which DFT may not use (24 atoms): 9 s on 4 vCPUs (Intel Xeon).", "r²SCAN+U single point (24 atoms, 50 k-points, spin-polarised): 40 s on 4 vCPUs (AMD EPYC).", "r²SCAN+U search for the lowest filling of the orbitals, 3 runs (24 atoms, spin-polarised, light settings): from 21 s (12 k-points) to 3.7 min (18 k-points) on 4 vCPUs (AMD EPYC), summing to 7.8 min.", "r²SCAN+U single point, 14 runs (24 atoms): from 17 s (16 k-points, spin-polarised, light settings) to 45 s (50 k-points, spin-polarised) on 4 vCPUs (AMD EPYC), summing to 7.9 min.", "r²SCAN+U single point, 7 runs (48 atoms, spin-polarised, light settings): from 19 s (15 k-points) to 31 s (24 k-points) on 16 vCPUs (AMD EPYC), summing to 2.9 min.", "r²SCAN+U relaxation, 6 runs (spin-polarised): from 20 s (24 atoms, 32 k-points, 7 steps) to 3.8 min (48 atoms, 64 k-points, 5 steps) on 16 vCPUs (AMD EPYC), summing to 6.5 min.", "r²SCAN+U single point with band energies, 2 runs (24 atoms, 128 k-points, spin-polarised): 27 s (bands at 8 k-points) and 37 s (bands at 58 k-points) on 16 vCPUs (AMD EPYC).", "Together these used 3.9 vCPU-hours."]}}